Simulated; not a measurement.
{"formula": "AgRuTeO6", "space_group": "P-31c", "property": "altermagnetism and spin splitting", "method": {"name": "r²SCAN", "program": "dft", "known_error": "Its classing of a given order agreed with a second analysis for all 137 antiferromagnets in our tests, so it is as sure as the calculated order and structure."}, "notes": ["These values belong to the calculated collinear order, which may well not be the real one, and another order would have others.", "The values leave out spin–orbit coupling.", "The remaining notes are on the crystal's structure and ground state.", "The magnetic orders were compared without spin–orbit coupling, which is strong on Ru, and can change which is lowest.", "r²SCAN can choose the wrong magnetic order, or give one to a crystal that really has none."], "caution": "The crystal's structure or ground state is in some doubt; see the notes after the results.", "structure": {"cell": {"a": 5.192, "c": 10.003}, "sites": [["Ag", "2b", 0, 0, 0], ["Ru", "2c", "1/3", "2/3", 0.25], ["Te", "2d", "2/3", "1/3", 0.25], ["O", "12i", -0.0016, 0.372, 0.1432]], "relaxed_in": "r²SCAN", "starting_structure": "a calculated one from the Alexandria database"}, "values": {"is_altermagnet": false, "largest_spin_moment_within_a_sphere_μB": 1.43}, "ground_state": {"method": "r²SCAN", "program": "dft", "energy_above_hull_meV_per_atom": 0, "magnetic_order": "antiferromagnetic"}, "notes_on_the_results": {"notes": ["In the calculated order, spins are opposed in 2/3 of the Ru–Ru pairs at 5.19 Å and in 2/3 at 5.83 Å. The real crystal's pattern can be another.", "It isn't an altermagnet, since a translation takes one spin's atoms to the other's, which makes the two spins' bands the same at every k-point. None of the orders that were searched is one.", "The remaining notes are on the crystal's structure and ground state.", "A non-collinear magnetic order, of which none was calculated, is likely to be lower.", "In its magnetic order, a distortion shifts atoms by up to 0.02 Å, which is averaged out in the structure that is given.", "The ground state's band edges weren't searched for again with spin–orbit coupling, so its gap with that may be too wide.", "Without a U, the gap in r²SCAN of a compound with moments on an open d shell can be several times too narrow."]}}